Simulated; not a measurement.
{"formula": "HfSn", "space_group": "P2_13", "property": "optical response and colour of a metal", "method": {"name": "r²SCAN", "program": "dft", "known_error": "In our tests on 21 metals, its reflectance near 633 nm missed the measured one by 4 percentage points in the median, but by 19 to 28 in copper, TiN and AuAl₂, and in an earlier test by 38 in VN."}, "notes": ["The spectrum is that of independent particles, without local fields or spin–orbit coupling. The free electrons' damping isn't calculated, but taken as 0.1 eV. The transitions between bands are smeared by 0.1 eV, and their lifetimes, which would smooth peaks and dips, are left out.", "A reflectance is a flat surface's at normal incidence, and the colour is that of its mirror reflection in daylight. They and ε are means over polarisations. The film is free-standing and has that mean ε, and the sunlight is AM1.5G. The sphere is far smaller than the wavelength, and a value for a range is a mean over photon energy. The dip is the lowest clear local minimum from 390 to 750 nm, and its place is only rough.", "The lowest plasmon is taken as the first energy at which ε₁ rises through zero with an ε₂ under 2, or under 5 if that zero is sharp. The strongest peak of energy loss can lie far higher. Over 8 eV ε₁ often grazes zero, so the plasmon can be many eV wide, and another zero could have counted. Its energy hasn't been tested against measurement."], "values": {"unscreened_plasma_energy_of_free_electrons_eV": 3.31, "lowest_plasmon_eV": 16.04, "interband_onset_eV": null, "reflectance_percent": {"450 nm": 42, "550 nm": 44, "633 nm": 47, "650 nm": 47}, "permittivity_at_633_nm": {"ε1": 2.0, "ε2": 15}, "dip_in_reflectance": {"wavelength_nm": 460, "reflectance_percent": 42}, "interband_ε2": {"0.5 eV": 76, "0.75 eV": 56, "1 eV": 34, "1.25 eV": 23, "1.5 eV": 17, "2 eV": 15, "3 eV": 14, "5 eV": 12}, "colour_CIELAB": {"L*": 72, "a*": 2, "b*": 2, "C*": 3}, "sunlight_absorbed_by_an_opaque_piece_percent": 46, "daylight_through_a_10_nm_film_percent": 31, "absorption_of_a_small_sphere_in_water_um2_per_um3": {"400 to 700 nm": 15, "700 to 1350 nm": 6.8}, "mean_interband_ε2_from_800_to_2500_nm": 40}, "structure": {"cell": {"a": 5.643}, "sites": [["Hf", "4a", 0.107, 0.107, 0.107], ["Sn", "4a", 0.4066, 0.4066, 0.4066]], "relaxed_in": "r²SCAN", "starting_structure": "a measured one from the Crystallography Open Database"}, "ground_state": {"method": "r²SCAN", "program": "dft", "energy_above_hull_meV_per_atom": 98, "magnetic_order": "none"}, "notes_on_the_results": {"notes": ["The mean ε₁ first rises through zero at 0.47 eV, but with an ε₂ of 84 that is too damped to count as a plasmon. The lowest zero that is sharp, or has little loss, is the plasmon at 16.04 eV.", "The mean ε₂ of the transitions between bands is already over 1 at 0.3 eV, the lowest energy that is looked at, so no onset is given. A clear window, in which it stays under 1 just above the plasmon, is looked for only where the plasmon lies under 5 eV.", "The absorption of a small sphere of it in water has no strong, clear peak between 0.5 and 5 eV, but rises to 44 μm² per μm³ by 5 eV. The sphere's plasmon needs ε₁ near −3.5 and a small ε₂."]}, "run_times": {"this_property": ["r²SCAN single point with independent-particle optics (8 atoms, 432 k-points, 71 empty bands): 7.0 min on 4 vCPUs (AMD EPYC)."]}}